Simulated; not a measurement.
{"formula": "K3PbPu3S8", "space_group": "R-3m", "property": "orbital make-up of the electronic states", "method": {"name": "r²SCAN+rVV10, with Löwdin's projections of the states", "program": "our DFT code", "known_error": "In our tests on 61 crystals, our DFT code and VASP agreed within 0.05 eV on a centre and 1 point on a share nine times in ten, but another choice of orbitals often changes a share by 10 to 60% of itself, and typically moves a centre by 0.1 eV, or by 0.3 for an early metal's d and 0.7 for a metal's p."}, "notes": ["Our DFT code projects the states on free atoms' orbitals, made orthogonal by Löwdin's method, and our own script averages over energy, so counts and shares are approximate.", "A shell's centre is the mean energy of the middle 80% of its filled states, over all its element's atoms, and its marks are the means around their 10% and 90% points. Its count includes its share of the bonds, so a formally empty shell has one too.", "Energies are from the Fermi level, and states are counted down to −12 eV, or −17 for K 3p, Pb 6s, Pb 6p, Pu 6d and S 3p. A shell may have gaps between its marks, so its centre is a mean and needn't be a level. Weight in a distant band can pull a mark far out, and the centre too.", "In reality the 5f states of Pu are much changed by spin–orbit coupling and by correlation, which are left out, so their figures are only a rough guide.", "Densities of states are of both spins, and are converged to about 5%, except beside narrow peaks and in dips. Those at the Fermi level are averaged over about 0.1 eV, so beside a steep edge they take in its tail.", "The empty d shell of K isn't projected on, though those of Ca, Sr and Ba are. So the other atoms' figures take in part of that weight, and can read up to about a fifth higher than they would beside one of those three.", "The rest of the states lies in shells that aren't named, such as most elements' outer s, or in no orbital, as between the atoms. Most metals' empty p shells aren't projected on, so their neighbours' counts and shares take in part of that weight.", "The d shell of Pu is wide enough to take in part of the neighbours' states, so its weight in the filled states and at the Fermi level can be too high.", "These states are calculated without spin–orbit coupling, which would split Pb 6p.", "The remaining notes are on the crystal's structure and ground state.", "A partly filled 5f shell has several states in r²SCAN, and a calculation can end in one that is up to 0.1 eV per atom above the lowest, with another gap and another ranking of the magnetic orders.", "r²SCAN puts the filled 5f levels of plutonium too high and the empty ones too low, which can close a gap, and then makes its magnetic order unreliable.", "r²SCAN+rVV10 can give a metal moments that are too large, or that the real one lacks, and can choose the wrong order."], "caution": "The crystal's structure or ground state is in some doubt; see the notes after the results.", "values": {"filled_shells": {"K 3p": {"electrons_per_atom": 6.0, "centre_eV": -13.96, "lower_mark_eV": -14.1, "upper_mark_eV": -13.7}, "Pb 6s": {"electrons_per_atom": 1.9, "centre_eV": -6.49, "lower_mark_eV": -9.3, "upper_mark_eV": -0.7}, "Pb 6p": {"electrons_per_atom": 1.5, "centre_eV": null, "lower_mark_eV": null, "upper_mark_eV": -2.0}, "Pu 6d": {"electrons_per_atom": 2.2, "centre_eV": null, "lower_mark_eV": null, "upper_mark_eV": -1.9}, "Pu 5f": {"electrons_per_atom": 5.1, "centre_eV": -1.61, "lower_mark_eV": -2.6, "upper_mark_eV": -0.6}, "S 3p": {"electrons_per_atom": 4.6, "centre_eV": -2.55, "lower_mark_eV": -3.8, "upper_mark_eV": -1.3}}, "states_at_the_fermi_level_per_eV_per_atom": 0.78, "mean_states_per_eV_per_atom_in_ranges_from_the_fermi_level": {"−1.5 to 0 eV": 0.63, "−0.3 to 0 eV": 0.22, "0 to 0.3 eV": 0.48, "0 to 1.5 eV": 0.36}, "shares_at_the_fermi_level_percent": {"Pu 5f": 93, "S 3p": 4, "Pu 6d": 2, "the rest": 1}, "states_at_the_fermi_level_per_eV_per_atom_of_its_element": {"Pb 6s": 0.014, "Pb 6p": 0.024, "Pu 6d": 0.066, "Pu 5f": 3.64, "S 3p": 0.059}}, "structure": {"cell": {"a": 8.201, "c": 21.528}, "sites": [["K", "9d", 0.5, 0, 0.5], ["Pb", "3a", 0, 0, 0], ["Pu", "9e", 0.5, 0, 0], ["S", "6c", 0, 0, 0.2655], ["S", "18h", 0.1549, 0.8451, 0.5985]], "relaxed_in": "r²SCAN+rVV10", "starting_structure": "a calculated one from the Alexandria database"}, "ground_state": {"method": "r²SCAN+rVV10", "program": "our DFT code", "energy_above_hull_meV_per_atom": 44, "magnetic_order": "ferrimagnetic", "kind_of_order_is_decided_in_this_method": false}, "notes_on_the_results": {"notes": ["Part of Pb 6p lies far down, among the s bands, which pull its lower mark down to −12.0 eV, and can pull its centre too, which comes out at −4.04 eV, so neither is given as a value.", "Part of Pu 6d lies far down, among the s bands, which pull its lower mark down to −12.4 eV, and can pull its centre too, which comes out at −4.95 eV, so neither is given as a value.", "Within 1.5 eV of the Fermi level the density of states, per eV and atom and averaged over about 0.1 eV, is highest (1.37) at the lower end of that range. Unaveraged, it is under 0.002, as in a gap or a very light band, from about +0.97 to +1.47 eV.", "The remaining notes are on the crystal's structure and ground state.", "The ground state's moments on plutonium are the spins alone, without the orbital moments that spin–orbit coupling brings. The real moments on plutonium, and their order, may be quite different, or they may vanish.", "The magnetic order is undecided, since the lowest states are too close to rank with confidence.", "In its magnetic order, a distortion shifts atoms by up to 0.01 Å, which is averaged out in the structure that is given."]}, "run_times": {"this_property": ["Our DFT code, r²SCAN+rVV10 single point with density of states (15 atoms, 6×6×6 k-mesh, 10×10×10 k-mesh for the density of states, spin-polarised): 9.5 min on 16 vCPUs (Intel Xeon)."]}}